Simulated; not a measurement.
{"formula": "Cu2Al2Te3S", "space_group": "C2", "property": "point defect", "of": {"defect": "Al vacancy"}, "method": {"name": "HSE06 supercell at one k-point, with the atoms held where r²SCAN+rVV10 left them after a search in PBEsol, and corrected for its size", "program": "VASP 6.6.1, with our DFT code for the band gap and the permittivities, and pydefect 0.10.1 for the correction", "known_error": "This sort of defect wasn't checked systematically, but donors' levels deeper than 0.1 eV were 0.3 eV from measured ones on average, and anion vacancies' 0.5 eV."}, "notes": ["Charges from +3 to −3 were calculated, in a supercell of 48 atoms whose images lie 10.9 Å apart. There, at one mean-value k-point, away from Γ, VASP relaxed 47 defect structures with PBEsol, and then, with r²SCAN+rVV10, the best at each charge that the defect held. A relaxation stops, often at its first step in the second functional, once it is predicted to gain under 4 meV more in the first or 8 meV in the second, and that gain is counted. One that runs out of steps may have up to 50 meV left. The size correction (after Kumagai and Oba) uses a static permittivity of 9.6 to 10.1 by axis.", "At a charge of −1 or above, the vacancy's holes can bond the anions around it in many ways. So further starting structures brought those anions together, or moved one towards the empty site. The most promising new structures, if any, were also relaxed in r²SCAN+rVV10, and count where it finds them clearly lower. A still lower one isn't ruled out.", "Each charge's spin was chosen at a k-point that splits degenerate levels, and in PBEsol unless another came close there, so a higher one may be the true one.", "The remaining notes are on the crystal's structure and ground state.", "r²SCAN+rVV10 puts Cu's and Ag's filled d levels too high, so such a compound's gap is typically 0.6 to 1.1 eV too narrow, and can close."], "caution": "Some of these results are doubtful; see the notes after them.", "structure": {"cell": {"a": 12.879, "b": 5.823, "c": 5.836, "beta": 116.21}, "sites": [["Cu", "4c", 0.1137, 0, 0.8369], ["Al", "4c", 0.1178, 0.4522, 0.387], ["Te", "2a", 0, 0.7277, 0], ["Te", "4c", 0.2496, 0.7212, 0.7611], ["S", "2b", 0, 0.229, 0.5]], "relaxed_in": "r²SCAN+rVV10", "starting_structure": "a calculated one from the Open Quantum Materials Database"}, "values": {"host_band_gap_eV": 2.06, "stable_charges": [0, -1, -2, -3], "further_charges_may_be_stable": true, "transition_levels": [{"charges": "0/-1", "above_valence_band_eV": null, "below_conduction_band_eV": null}, {"charges": "-1/-2", "above_valence_band_eV": 0.75, "below_conduction_band_eV": 1.31}, {"charges": "-2/-3", "above_valence_band_eV": 1.24, "below_conduction_band_eV": 0.82}]}, "ground_state": {"method": "r²SCAN+rVV10", "program": "our DFT code", "energy_above_hull_meV_per_atom": 33, "magnetic_order": "none"}, "notes_on_the_results": {"notes": ["VASP then ran HSE06 on five of the defect's structures and on the perfect cell, with the atoms held. Those are the states that were stable in r²SCAN or might become so, and the hybrid hasn't tested any other charge. The valence-band top is the perfect cell's highest level, moved by r²SCAN's step from its k-point to the true top, and the gap of 2.1 eV is HSE06's by our DFT code. These values leave out spin–orbit coupling, which narrows the ground state's gap by 0.07 eV.", "A carrier is widely spread in the hybrid. In so small a cell its exchange with itself and the size correction then make its level too deep, so that isn't settled. In our tests such acceptors came out 0.15 to 0.35 eV deeper than measured.", "As the Fermi level rises through the gap, the defect's charge goes from 0 to −1, then −2, then −3. (0/−1) isn't settled, and came out 0.24 eV above the valence-band top and 1.82 eV below the conduction-band bottom. (−1/−2) lies 0.75 eV above the valence-band top and 1.31 eV below the conduction-band bottom. (−2/−3) lies 1.24 eV above the valence-band top and 0.82 eV below the conduction-band bottom. No positive state was found to be stable in the gap.", "Counting from the valence-band top, the study from r²SCAN+rVV10's energies, in the same gap, has (0/−1) at 0.10 eV; (−1/−3) at 1.01 eV. Not all of that study's levels are settled.", "At a charge of −3, its nearest S (at first 2.30 Å away) moves about 0.05 Å outwards, and its 3 nearest Te (at first 2.60 to 2.64 Å away) move about 0.15 Å inwards. At a charge of −2, with one unpaired electron and 50% of the atoms' spin on two Te, its nearest S (at first 2.30 Å away) moves by under 0.05 Å on average, and its 3 nearest Te (at first 2.60 to 2.64 Å away) move about 0.2 Å inwards. At a charge of −1, with two unpaired electrons and 47% of the atoms' spin on three Te, its nearest S (at first 2.30 Å away) moves about 0.05 Å outwards, and its 3 nearest Te (at first 2.60 to 2.64 Å away) move by 0.1 to 0.3 Å inwards. At a charge of 0, with three unpaired electrons and 41% of the atoms' spin on three Te and one S, its nearest S (at first 2.30 Å away) moves about 0.1 Å outwards, and its 3 nearest Te (at first 2.60 to 2.64 Å away) move about 0.2 Å inwards.", "In HSE06 some of the charge is in a band at a charge of +1, so that state is left out.", "At a charge of 0 a carrier has a wide orbital, which in so small a cell gains up to 0.11 eV too much by exchange with itself, so it may be bound that much less.", "The study in r²SCAN has these doubts, which the hybrid hasn't tested. With the Fermi level at the conduction-band bottom, Cu on Al's site and a distant vacancy of Cu together cost 1.4 eV less, so there this vacancy may turn into such a pair."]}, "run_times": {"this_property": ["Our DFT code, r²SCAN single point, 2 runs (8 atoms): 8 s (48 k-points) and 55 s (200 k-points) on 4 vCPUs.", "Our DFT code, r²SCAN single point with band energies, 3 runs (8 atoms): from 7 s (48 k-points, bands at 20 k-points) to 31 s (48 k-points, bands at 106 k-points) on 4 vCPUs, summing to 51 s.", "Our DFT code, HSE06 single point with band energies (8 atoms, 75 k-points, bands at 3 k-points): 91 s on 16 vCPUs (AMD EPYC).", "Our DFT code, r²SCAN DFPT Γ-point phonons, permittivity and Born charges with their ground state (8 atoms, 128 k-points, further k-points of its own for the field's response): 1.9 min on 16 vCPUs (AMD EPYC).", "pydefect, finite-size charge corrections, 54 runs: 2 to 4 s each on 4 vCPUs, summing to 2.1 min.", "Its runs, timed or not, include those on the perfect crystal, and the semilocal search for the defect's structures."]}}